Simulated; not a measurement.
{"formula": "MgNi4Sn6", "space_group": "I-42m", "property": "plasma frequency and Fermi velocity", "method": {"name": "r²SCAN", "program": "The DFT code and BoltzTraP2 26.3.1", "known_error": "In our tests on 28 metals, its plasma frequencies missed the measured ones by 13% in the median and were mostly too high, most of all in the magnets Fe and FeSn, at 1.7 and 2.6 times the measured."}, "notes": ["BoltzTraP2 interpolated the bands from 641 irreducible k-points. The sums over the Fermi surface are at 300 K, without spin–orbit coupling. The plasma frequency is Drude's, unscreened. All electrons are taken to have one mean free path λ, which isn't calculated. Correlations that make electrons heavier are left out.", "The remaining notes are on the crystal's structure and ground state.", "r²SCAN puts grey tin, the reference for Sn, about 0.1 eV per atom too far below white tin, the metal (against the real difference in Mehl et al., arXiv:2010.07168). So a metal's formation energy can be about 0.1 eV too high for each Sn atom, as our fit to measured intermetallics also finds, with a wide scatter. That changes its energy above the hull only where elemental Sn is a competing phase."], "structure": {"cell": {"a": 6.72, "c": 9.294}, "sites": [["Mg", "2a", 0, 0, 0], ["Ni", "8i", 0.1834, 0.1834, 0.433], ["Sn", "4c", 0, 0.5, 0], ["Sn", "8i", 0.1604, 0.1604, 0.7145]], "relaxed_in": "r²SCAN", "starting_structure": "a calculated one from the Open Quantum Materials Database"}, "values": {"plasma_frequency_eV": 3.9, "rms_fermi_velocity_1e5_m_per_s": 5.17, "resistivity_times_mean_free_path_1e-16_ohm_m2": 18.4, "lowest_plasma_frequency_eV": 3.31, "highest_plasma_frequency_eV": 4.16, "resistivity_times_mean_free_path_along_best_axis_1e-16_ohm_m2": 16.5, "resistivity_times_mean_free_path_along_worst_axis_1e-16_ohm_m2": 23.9}, "ground_state": {"method": "r²SCAN", "program": "dft", "energy_above_hull_meV_per_atom": 89, "magnetic_order": "none"}, "notes_on_the_results": {"notes": ["The plasma frequency is 4.16 eV in the ab plane and 3.31 along c, with a root mean square of 3.90. On their own k-mesh, these sums have 0.41 states per eV and atom at the Fermi level.", "The resistivity times λ is 16.5 × 10⁻¹⁶ Ω m² in the ab plane and 23.9 along c, with a harmonic mean of 18.4."]}, "run_times": {"this_property": ["r²SCAN single point with band energies (11 atoms, 192 k-points, bands at 40 k-points): 25 s on 4 vCPUs (AMD EPYC).", "r²SCAN single point with band energies, 6 runs (11 atoms, 192 k-points): from 14 s (bands at 102 k-points) to 47 s (bands at 641 k-points) on 16 vCPUs (AMD EPYC), summing to 3.2 min.", "BoltzTraP2, band interpolation and Boltzmann transport, 4 runs (11 atoms, 7 bands): from 7 s (102 irreducible k-points) to 11 s (641 irreducible k-points) on 4 vCPUs (AMD EPYC), summing to 35 s.", "Together these used 55 vCPU-minutes."]}}